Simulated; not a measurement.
{"formula": "La2NiCu3Si4", "space_group": "P-4m2", "property": "optical response and colour of a metal", "method": {"name": "r²SCAN", "program": "dft", "known_error": "In our tests on 21 metals, its reflectance near 633 nm missed the measured one by 4 percentage points in the median, but by 19 to 28 in copper, TiN and AuAl₂, and in an earlier test by 38 in VN."}, "notes": ["The spectrum is that of independent particles, without local fields or spin–orbit coupling. The free electrons' damping isn't calculated, but taken as 0.1 eV. The transitions between bands are smeared by 0.1 eV, and their lifetimes, which would smooth peaks and dips, are left out.", "A reflectance is a flat surface's at normal incidence, and the colour is that of its mirror reflection in daylight. They and ε are means over polarisations. The film is free-standing and has that mean ε, and the sunlight is AM1.5G. The sphere is far smaller than the wavelength, and a value for a range is a mean over photon energy.", "r²SCAN puts the filled d bands of Cu too high, so any transitions from them begin too low, in a true metal by some tenths of an eV. r²SCAN misplaces the f levels of La, so the transitions from or to them are unreliable.", "The lowest plasmon is taken as the first energy at which ε₁ rises through zero with an ε₂ under 2, or under 5 if that zero is sharp. The strongest peak of energy loss can lie far higher. Over 8 eV ε₁ often grazes zero, so the plasmon can be many eV wide, and another zero could have counted. Its energy hasn't been tested against measurement."], "structure": {"cell": {"a": 4.146, "c": 9.783}, "sites": [["La", "2g", 0, 0.5, 0.2484], ["Ni", "1a", 0, 0, 0], ["Cu", "1b", 0.5, 0.5, 0], ["Cu", "1c", 0.5, 0.5, 0.5], ["Cu", "1d", 0, 0, 0.5], ["Si", "2g", 0, 0.5, 0.6282], ["Si", "2g", 0, 0.5, 0.8809]], "relaxed_in": "r²SCAN", "starting_structure": "a guess, made by putting other elements into another crystal's structure, and relaxing or resizing it with learned potentials"}, "values": {"unscreened_plasma_energy_of_free_electrons_eV": 4.87, "least_unscreened_plasma_energy_over_polarisations_eV": 4.74, "polarisation_of_plasmon_and_onset": "none, as they are those of the mean ε", "lowest_plasmon_eV": 15.1, "interband_onset_eV": null, "reflectance_percent": {"450 nm": 44, "550 nm": 44, "633 nm": 48, "650 nm": 49}, "permittivity_at_633_nm": {"ε1": 0.83, "ε2": 15}, "interband_ε2": {"0.5 eV": 26, "0.75 eV": 22, "1 eV": 14, "1.25 eV": 14, "1.5 eV": 17, "2 eV": 14, "3 eV": 13, "5 eV": 10}, "colour_CIELAB": {"L*": 73, "a*": 2, "b*": 1, "C*": 2}, "sunlight_absorbed_by_an_opaque_piece_percent": 47, "daylight_through_a_10_nm_film_percent": 32, "width_of_hyperbolic_range_eV": 0.0, "absorption_of_a_small_sphere_in_water_um2_per_um3": {"400 to 700 nm": 16, "700 to 1350 nm": 7.8}, "mean_interband_ε2_from_800_to_2500_nm": 17}, "ground_state": {"method": "r²SCAN", "program": "dft", "energy_above_hull_meV_per_atom": 6, "magnetic_order": "none"}, "notes_on_the_results": {"notes": ["The free electrons' plasma energy is 4.87 eV (4.7 across c and 5.1 along c). The mean ε₁ first rises through zero at 1.32 eV, but with an ε₂ of 16 that is too damped to count as a plasmon. The lowest zero that is sharp, or has little loss, is the plasmon at 15.10 eV.", "Up to 8 eV, the mean ε₂ of the transitions between bands has a local peak of 18 at 1.6 eV. It is already over 1 at 0.3 eV, the lowest energy that is looked at, so no onset is given. A clear window, in which it stays under 1 just above the plasmon, is looked for only where the plasmon lies under 5 eV.", "The absorption of a small sphere of it in water has no strong, clear peak between 0.5 and 5 eV, but rises to 45 μm² per μm³ by 5 eV. The sphere's plasmon needs ε₁ near −3.5 and a small ε₂.", "From 5.10 eV to 5.55 eV, ε₁ is negative for one polarisation and positive for another, and that is the widest of several such stretches. But to count as hyperbolic it has to be larger in size than ε₂ in both, and no such range is 0.05 eV wide. Within that stretch it comes nearest at 5.34 eV, where ε is −1.2 + 9.6i across c and 1.1 + 9.2i along c."]}, "run_times": {"this_property": ["r²SCAN single point with independent-particle optics (10 atoms, 384 k-points, 80 empty bands, k·p interpolation between the k-points): 34 min on 4 vCPUs (AMD EPYC)."]}}